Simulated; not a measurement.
{"formula": "MnAs2S4", "space_group": "C2/m", "property": "band gap", "method": {"name": "HSE06, without phonons or spin–orbit coupling", "program": "dft", "known_error": "In our tests on eight chalcogenides of divalent manganese, HSE06 missed the measured gap by 0.3 eV on average, and was about 1 eV too narrow in the one oxide."}, "notes": ["Whether the gap is direct is judged in the zone of the magnetic cell, which is twice as large as the crystal's primitive cell and folds its bands.", "The remaining notes are on the crystal's structure and ground state.", "r²SCAN+rVV10 can choose the wrong magnetic order, or give one to a crystal that really has none."], "structure": {"cell": {"a": 12.737, "b": 3.573, "c": 14.489, "beta": 115.61}, "sites": [["Mn", "2a", 0, 0, 0], ["Mn", "2c", 0, 0, 0.5], ["As", "4i", 0.2435, 0, 0.3805], ["As", "4i", 0.3643, 0, 0.1247], ["S", "4i", 0.0043, 0, 0.1768], ["S", "4i", 0.1746, 0, 0.6783], ["S", "4i", 0.3426, 0, 0.9613], ["S", "4i", 0.3866, 0, 0.5433]], "relaxed_in": "r²SCAN+rVV10", "starting_structure": "a guess, made by putting other elements into a known structure and scaling its cell"}, "values": {"band_gap_eV": 1.59, "gap_type": "indirect", "least_direct_gap_eV": 1.72}, "ground_state": {"method": "r²SCAN+rVV10", "program": "dft", "energy_above_hull_meV_per_atom": 30, "band_gap_eV": 0.89, "magnetic_order": "antiferromagnetic"}, "run_times": {"this_property": ["HSE06 single point with band energies (28 atoms, 18 k-points, bands at 8 k-points, spin-polarised): 98 s on 32 vCPUs (AMD EPYC)."]}}